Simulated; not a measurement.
{"formula": "C18H12BeN2O2S2", "space_group": "Aea2", "property": "Bader charges", "method": {"name": "r²SCAN+rVV10, with Bader's analysis of the density", "program": "our DFT code", "known_error": "In our tests on over 100 crystals, our DFT code's and VASP's mean charges of an element differed by 0.01 e in the median, and by about 0.3 e at most, in perchlorates, where our DFT code's match a calculation with all the electrons."}, "notes": ["Sites are numbered by element in the order of the structure's list, and are given only where an element's atoms differ by 0.05 e or more.", "A Bader charge is not an oxidation state: in a salt it's usually smaller, and in an alloy it also counts how the atoms share the space.", "Our own script averages the atoms' charges, and gives any maximum of the density on a bond between two like atoms of a non-metal or metalloid to those atoms.", "The remaining notes are on the crystal's structure and ground state.", "In a crystal of molecules, the gap in r²SCAN+rVV10 was typically 35 to 45% narrower than by G₀W₀ in our tests."], "values": {"mean_charges_e": {"N": -1.45, "H": 0.08, "Be": 1.75, "C": 0.13, "O": -1.38, "S": 0.32}, "charges_of_unlike_sites_e": {"H1": 0.04, "H2": 0.06, "H3": 0.05, "H4": 0.18, "H5": 0.1, "H6": 0.04, "C1": 0.71, "C2": -0.05, "C3": -0.04, "C4": -0.02, "C5": 0.0, "C6": -0.03, "C7": 0.38, "C8": -0.25, "C9": 0.46}, "mean_basin_volumes_Å3": {"N": 13.6, "H": 6.5, "Be": 1.4, "C": 10.9, "O": 15.7, "S": 25.6}}, "structure": {"cell": {"a": 10.049, "b": 13.873, "c": 11.163}, "sites": [["N", "8b", 0.1303, 0.042, 0.0019], ["H", "8b", 0.0604, 0.1018, 0.2219], ["H", "8b", 0.1425, 0.2701, 0.2188], ["H", "8b", 0.1374, 0.4418, 0.8461], ["H", "8b", 0.1181, 0.0092, 0.6927], ["H", "8b", 0.1743, 0.4167, 0.603], ["H", "8b", 0.248, 0.3167, 0.965], ["Be", "4a", 0, 0, 0.9164], ["C", "8b", 0.0027, 0.1771, 0.8421], ["C", "8b", 0.0102, 0.1565, 0.2746], ["C", "8b", 0.0571, 0.2501, 0.2726], ["C", "8b", 0.1001, 0.3685, 0.8445], ["C", "8b", 0.1148, 0.2028, 0.9135], ["C", "8b", 0.1614, 0.2981, 0.9121], ["C", "8b", 0.1775, 0.131, 0.9872], ["C", "8b", 0.1889, 0.0362, 0.6281], ["C", "8b", 0.2047, 0.4893, 0.581], ["O", "8b", 0.0454, 0.4106, 0.3388], ["S", "8b", 0.1801, 0.1507, 0.5706]], "relaxed_in": "r²SCAN+rVV10", "starting_structure": "a measured one from the Crystallography Open Database"}, "ground_state": {"method": "r²SCAN+rVV10", "program": "our DFT code", "energy_above_hull_meV_per_atom": 217, "magnetic_order": "none"}, "run_times": {"this_property": ["Our DFT code, r²SCAN+rVV10 single point with Bader charges (74 atoms, 60 k-points): 62 s on 16 vCPUs (Intel Xeon)."]}}